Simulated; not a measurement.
{"formula": "CeB6", "space_group": "Pm-3m", "property": "sound speeds, the Debye temperature, and rough estimates of the thermal conductivity", "method": {"name": "Christoffel's equation for sound, starting from the crystal as relaxed in MS2", "program": "VASP 6.6.1", "in_general": "The elastic constants, from strained cells in the ground state's own method, give the speeds and the Debye temperature. Cahill's model gives the conductivity of a glass, and Slack's formula a rough one for the crystal, with no scattering calculated and the anharmonicity guessed from Poisson's ratio. In our test on 51 measured crystals, with r²SCAN's elastic constants, Slack's was typically off by a factor of 2.6, either way. The ground state's own program gives the stresses. Our own scripts fit the elastic constants to them, and apply the published formulas."}, "values": {"longitudinal_sound_speed_of_a_polycrystal_in_km/s": null, "shear_sound_speed_of_a_polycrystal_in_km/s": null, "Debye_mean_of_the_sound_speeds_in_km/s": null, "highest_sound_speed_in_any_direction_in_km/s": null, "lowest_sound_speed_in_any_direction_in_km/s": null, "acoustic_impedance_of_a_polycrystal_in_MRayl": null, "Debye_temperature_from_the_elastic_constants_in_K": null, "least_lattice_thermal_conductivity_at_300_K_by_Cahill's_model_in_W/(m_K)": null, "lattice_thermal_conductivity_at_300_K_by_Slack's_formula_in_W/(m_K)": null}, "structure": {"cell": {"a": 4.114}, "sites": [["Ce", "1a", 0, 0, 0], ["B", "6f", 0.1993, 0.5, 0.5]], "relaxed_in": "MS2", "starting_structure": "a measured one from the Crystallography Open Database"}, "notes_on_the_results": {"notes": ["Sound, from the elastic constants by VASP's MS2: not settled. A strained cell lies 3.3 meV per atom lower than it would if its stress were linear in the strain, so the stresses give no reliable elastic constants. That can happen where a strain lets an open shell's orbitals or spins settle into another state, or where the crystal is near an instability."]}, "run_times": {"this_calculation": ["The learned potential PET-OMat, finite-difference Hessian to precondition DFT's relaxation, 5 runs (14 atoms): 11 s each on 4 vCPUs (AMD EPYC), summing to 55 s.", "VASP, MS2 relaxation in a fixed cell for the elastic constants, 4 runs (14 atoms, 1,400 k-points, spin-polarised, 3 steps): 16 min to 4.8 h each on 32 vCPUs, summing to 11 h.", "VASP, MS2 relaxation in a fixed cell for the elastic constants (14 atoms, 1,400 k-points, spin-polarised, 2 steps): 22 min on 16 vCPUs (AMD EPYC).", "Together these used 355 vCPU-hours."]}}